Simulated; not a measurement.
{"formula": "YC2", "space_group": "I4/mmm", "property": "vacancy", "of": {"defect": "Y vacancy", "charge": 0}, "method": {"name": "r²SCAN supercell, relaxed in a fixed cell", "program": "dft", "known_error": "In 25 pure metals the vacancy's energy was 0.3 eV from the measured one on average and up to 1.1 eV off; no alloy or metallic compound was checked, and of magnetic compounds only two oxides, whose O vacancies were 0.3 and 0.9 eV too high."}, "notes": ["It is in a supercell of 48 atoms that repeats every 9.6 Å.", "Its cell was run without spin, so no moment was looked for.", "In the compound the chemical potential of Y is at most its element's, and wherever it is lower, the vacancy costs less by as much.", "The remaining notes are on the crystal's structure and ground state.", "A real form can lie above another if it is made at high pressure or temperature. DFT can also misrank two forms, as r²SCAN puts rutile above anatase, and hcp Co above bcc."], "caution": "The crystal's structure or ground state is in some doubt; see the notes after the results.", "values": {"formation_energy_with_its_atom_put_in_its_element_eV": 4.5, "the_same_with_no_atom_moved_eV": 5.11, "element_as": "hcp Y (space group P6_3/mmc, ferromagnetic in r²SCAN, unlike the real metal; the moments lower it by about 40 meV per atom)", "change_of_net_moment_muB": null}, "structure": {"cell": {"a": 3.676, "c": 6.186}, "sites": [["Y", "2a", 0, 0, 0], ["C", "4e", 0, 0, 0.3955]], "relaxed_in": "r²SCAN", "starting_structure": "a measured one from the Crystallography Open Database"}, "ground_state": {"method": "r²SCAN", "program": "dft", "energy_above_hull_meV_per_atom": 53, "magnetic_order": "none"}, "notes_on_the_results": {"notes": ["Relaxing moves the nearest atoms: 10 C by between 0.86 Å inwards and 0.35 Å outwards. The distances that shorten by 0.4 Å or more, to under 3.6 Å, are 1 C–C from 3.16 to 1.31 Å, 1 C–Y from 3.74 to 2.88 Å, 2 C–Y from 4.42 to 3.58 Å, 2 C–C from 4.04 to 2.65 Å, 2 C–C from 3.68 to 3.13 Å and 3 C–C from 4.04 to 3.37 Å.", "A learned potential (PET-OMat) gave DFT its first guess. It also pushed the atoms around this vacancy to look for other minima, and the lowest that it reached in that way led DFT to the form that counts. Such a search can miss a still lower one. Also relaxed: the same site from its first guess, 0.23 eV higher (its largest move is Y's 0.15 Å). That comparison is only on the relaxation's coarser k-points.", "The remaining notes are on the crystal's structure and ground state.", "Another structure of this formula, one from OQMD in space group C2/m, lies 20 meV per atom below the crystal."]}, "run_times": {"this_property": ["The learned potential PET-OMat, relaxations of a supercell with a vacancy (47 atoms, 1 defect position): 72 s on 16 vCPUs (AMD EPYC).", "r²SCAN relaxation in a fixed cell, 3 runs (3×3×3 k-mesh): from 9 s (47 atoms, 4 steps) to 40 s (47 atoms, 9 steps) on 16 vCPUs (AMD EPYC), summing to 81 s.", "r²SCAN single point, 3 runs: from 4 s (3 atoms, 432 k-points) to 16 s (47 atoms, 3×3×3 k-mesh) on 4 vCPUs (AMD EPYC), summing to 26 s.", "r²SCAN single point (47 atoms, 6×6×6 k-mesh): 1.8 min on 16 vCPUs (AMD EPYC).", "Together these used 72 vCPU-minutes.", "Its runs, timed or not, include those on the perfect crystal, but not any shared ones behind its element's energy."]}}